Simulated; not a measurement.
{"formula": "Cs3RbCd2Cl8", "space_group": "P-3m1", "property": "effective masses", "method": {"name": "r²SCAN+rVV10 without spin–orbit coupling or phonons, as the bare bands' conductivity masses, averaged over each edge's carriers at 300 K", "program": "The DFT code and BoltzTraP2 26.3.1", "known_error": "We have no test on bands as narrow as its holes', whose masses depend strongly on the functional, and whose real carriers often hop as small polarons, while in our tests the electrons' masses of 12 semiconductors were 8% off HSE06's."}, "notes": ["A carrier's mass is the harmonic mean over directions.", "The distance to the next band is the least at one k-point, among the states within 0.1 eV of the edge.", "Spin–orbit coupling splits a degenerate valence top, and can make the holes' density-of-states mass lighter.", "The remaining notes are on the crystal's structure and ground state.", "The gap of a halide in r²SCAN+rVV10 is typically 25 to 35% too narrow, by our tests."], "values": {"electron_mass_mₑ": 0.49, "electron_masses_by_direction_mₑ": {"in the ab plane": 0.5, "along c": 0.47}, "electron_density_of_states_mass_mₑ": 0.48, "effective_density_of_conduction_states_at_300_K_per_cm3": 8.2e+18, "conduction_bottom_at": "Γ", "distance_to_the_next_conduction_band_eV": 1.01, "hole_mass_mₑ": 4.4, "hole_masses_by_direction_mₑ": {"in the ab plane": 3.3, "along c": 12}, "hole_density_of_states_mass_mₑ": 6.3, "effective_density_of_valence_states_at_300_K_per_cm3": 4e+20, "valence_top_at": "Γ", "distance_to_the_next_valence_band_eV": 0.0}, "structure": {"cell": {"a": 7.673, "c": 9.931}, "sites": [["Cs", "1a", 0, 0, 0], ["Cs", "2d", "1/3", "2/3", 0.3937], ["Rb", "1b", 0, 0, 0.5], ["Cd", "2d", "1/3", "2/3", 0.8242], ["Cl", "2d", "1/3", "2/3", 0.0654], ["Cl", "6i", 0.1694, 0.8306, 0.7056]], "relaxed_in": "r²SCAN+rVV10", "starting_structure": "a calculated one from the Alexandria database"}, "ground_state": {"method": "r²SCAN+rVV10", "program": "dft", "energy_above_hull_meV_per_atom": 97, "magnetic_order": "none"}, "notes_on_the_results": {"notes": ["Two bands meet at the valence top, to within 5 meV."]}, "run_times": {"this_property": ["r²SCAN+rVV10 single point with band energies, 5 runs (14 atoms, 18 k-points): from 13 s (bands at 320 k-points) to 47 s (bands at 125 k-points) on 16 vCPUs, summing to 1.8 min.", "BoltzTraP2, band interpolation and Boltzmann transport (14 atoms, 12 bands, 215 irreducible k-points): 6 s on 4 vCPUs (Intel Xeon).", "Together these used 29 vCPU-minutes."]}}